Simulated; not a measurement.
{"formula": "C17H13NO4Ti", "space_group": "P2_1", "property": "orbital make-up of the electronic states", "method": {"name": "r²SCAN+rVV10, with Löwdin's projections of the states", "program": "our DFT code", "known_error": "In our tests on 61 crystals, our DFT code and VASP agreed within 0.05 eV on a centre and 1 point on a share nine times in ten, but another choice of orbitals often changes a share by 10 to 60% of itself, and typically moves a centre by 0.1 eV, or by 0.3 for an early metal's d and 0.7 for a metal's p."}, "notes": ["Our DFT code projects the states on free atoms' orbitals, made orthogonal by Löwdin's method, and our own script averages over energy, so counts and shares are approximate.", "A shell's centre is the mean energy of the middle 80% of its filled states, over all its element's atoms, and its marks are the means around their 10% and 90% points. Its count includes its share of the bonds, so a formally empty shell has one too.", "What a shell has below the lowest energy that is counted, as in the 2s bands of N, O and F, is left out, so its count can be short.", "Energies are from the valence-band top, and states are counted down to −12 eV. A shell may have gaps between its marks, so its centre is a mean and needn't be a level. Weight in a distant band can pull a mark far out, and the centre too.", "The shares of the highest filled and the lowest empty state are means over any states that are degenerate with them. Those within 0.3 eV can differ, since a flatter band nearby can outweigh that state.", "The rest of the states lies in shells that aren't named, such as most elements' outer s, or in no orbital, as between the atoms. Most metals' empty p shells aren't projected on, so their neighbours' counts and shares take in part of that weight.", "The remaining notes are on the crystal's structure and ground state.", "In a crystal of molecules, the gap in r²SCAN+rVV10 was typically 35 to 45% narrower than by G₀W₀ in our tests."], "structure": {"cell": {"a": 7.898, "b": 7.633, "c": 11.34, "beta": 97.13}, "sites": [["N", "2a", 0.208, 0.0015, 0.2457], ["H", "2a", 0.0166, 0.7675, 0.9488], ["H", "2a", 0.0354, 0.7008, 0.5735], ["H", "2a", 0.061, 0.6481, 0.1631], ["H", "2a", 0.1406, 0.8531, 0.7634], ["H", "2a", 0.1873, 0.5708, 0.3872], ["H", "2a", 0.2196, 0.1555, 0.7121], ["H", "2a", 0.3112, 0.5987, 0.0264], ["H", "2a", 0.3161, 0.3202, 0.5247], ["H", "2a", 0.3072, 0.3538, 0.9043], ["H", "2a", 0.443, 0.6546, 0.8318], ["H", "2a", 0.4115, -0.0084, 0.8382], ["H", "2a", 0.4455, 0.6338, 0.5966], ["H", "2a", 0.4838, 0.9766, 0.611], ["Ti", "2a", 0.4159, 0.8121, 0.2535], ["C", "2a", 0.0143, 0.1684, 0.3447], ["C", "2a", 0.0239, 0.2057, 0.1358], ["C", "2a", 0.0443, 0.752, 0.7613], ["C", "2a", 0.1501, 0.0789, 0.1431], ["C", "2a", 0.1415, 0.0437, 0.3444], ["C", "2a", 0.1897, 0.6056, 0.1933], ["C", "2a", 0.2227, 0.9467, 0.4507], ["C", "2a", 0.237, 0.0142, 0.042], ["C", "2a", 0.2556, 0.5611, 0.3107], ["C", "2a", 0.2766, 0.2838, 0.7135], ["C", "2a", 0.32, 0.5739, 0.1204], ["C", "2a", 0.326, 0.3715, 0.614], ["C", "2a", 0.3216, 0.3901, 0.8142], ["C", "2a", 0.3933, 0.5473, 0.7757], ["C", "2a", 0.3964, 0.5359, 0.6524], ["C", "2a", 0.4283, 0.5132, 0.3123], ["C", "2a", 0.4674, 0.5192, 0.1929], ["O", "2a", 0.1749, 0.9654, 0.5492], ["O", "2a", 0.1945, 0.0658, 0.9396], ["O", "2a", 0.3548, 0.9022, 0.0743], ["O", "2a", 0.3456, 0.847, 0.427]], "relaxed_in": "r²SCAN+rVV10", "starting_structure": "a measured one from the Crystallography Open Database"}, "values": {"filled_shells": {"N 2p": {"electrons_per_atom": 3.5, "centre_eV": -4.82, "lower_mark_eV": -9.5, "upper_mark_eV": -2.3}, "H 1s": {"electrons_per_atom": 0.7, "centre_eV": -5.73, "lower_mark_eV": -8.5, "upper_mark_eV": -3.6}, "Ti 3d": {"electrons_per_atom": 2.3, "centre_eV": -1.47, "lower_mark_eV": -5.3, "upper_mark_eV": -0.1}, "C 2p": {"electrons_per_atom": 2.7, "centre_eV": -4.59, "lower_mark_eV": -8.7, "upper_mark_eV": -0.7}, "O 2p": {"electrons_per_atom": 4.7, "centre_eV": -2.98, "lower_mark_eV": -7.0, "upper_mark_eV": -0.5}}, "shares_within_0.3_eV_of_the_valence_band_top_percent": {"C 2p": 62, "O 2p": 24, "Ti 3d": 12, "the rest": 1}, "shares_within_0.3_eV_of_the_conduction_band_bottom_percent": {"C 2p": 55, "N 2p": 18, "Ti 3d": 14, "O 2p": 10, "the rest": 3}, "shares_of_the_highest_filled_state_percent": {"C 2p": 66, "O 2p": 18, "Ti 3d": 14, "N 2p": 1, "the rest": 1}, "shares_of_the_lowest_empty_state_percent": {"C 2p": 52, "N 2p": 18, "Ti 3d": 17, "O 2p": 9, "the rest": 3}}, "ground_state": {"method": "r²SCAN+rVV10", "program": "our DFT code", "energy_above_hull_meV_per_atom": 254, "magnetic_order": "none"}, "run_times": {"this_property": ["Our DFT code, r²SCAN+rVV10 single point with density of states (72 atoms, 48 k-points, 280-point k-mesh for the density of states): 8.3 min on 16 vCPUs (Intel Xeon)."]}}